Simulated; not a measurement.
{"material": "amorphous Mo₆₈Ni₁₈P₁₄", "nominal_atomic_percent": {"Mo": 68.0, "Ni": 18.0, "P": 14.0}, "how_its_cells_were_made": "The learned potential PET-MAD-S 1.6 cooled 6 melts of about 100 atoms (starting temperature 2100 to 2500 K) at 23 to 27 K/ps, with its pressure corrected to DFT's, to 45% of their starting temperature, and then to 300 K in a few ps. VASP, in r²SCAN at one k-point, without spin, then relaxed each glass's atoms and volume at 0 K. So fast a quench leaves more disorder than a real glass has, and the composition may really crystallise or unmix.", "cell": "Number 6 of 6. One cell's values scatter about the glass's.", "atoms_in_the_cell": {"Mo": 68, "Ni": 18, "P": 14}, "structure": {"method": "A learned potential's quench, relaxed in r²SCAN by VASP.", "cubic_cell_side_angstrom": 11.289, "positions_angstrom": {"Mo": [[0.4, 9.6, 1.74], [7.01, 10.78, 1.05], [9.14, 5.05, 8.8], [6.11, 8.53, 5.33], [3.75, 3.77, 3.9], [5.75, 5.91, 0.39], [4.49, 3.18, 8.36], [0.98, 2.7, 4.22], [2.28, 0.35, 6.47], [5.37, 10.98, 5.49], [6.94, 9.66, 7.64], [2.93, 2.67, 1.84], [8.23, 9.3, 10.21], [4.46, 4.85, 6.34], [0.22, 0.88, 2.55], [7.87, 6.69, 10.65], [6.75, 6.14, 5.71], [3.25, 9.26, 5.25], [10.25, 7.35, 9.65], [8.14, 3.84, 2.31], [3.31, 1.64, 10.66], [3.35, 5.36, 1.35], [4.4, 10.19, 11.18], [9.58, 9.45, 7.74], [10.82, 5.3, 4.67], [5.65, 8.11, 9.66], [0.8, 7.11, 0.42], [9.62, 9.76, 3.26], [2.27, 6.91, 6.98], [1.05, 9.48, 7.13], [3.85, 6.05, 9.46], [2.4, 7.79, 2.64], [6.01, 1.42, 3.34], [0.75, 5.39, 9.5], [2.01, 7.94, 9.25], [11.04, 9.7, 10.24], [11.05, 0.43, 8.28], [1.53, 2.39, 8.75], [6.99, 3.7, 7.01], [9.32, 8.3, 0.91], [4.93, 2.12, 5.81], [0.18, 4.41, 7.11], [5.97, 1.57, 10.63], [1.31, 5.23, 2.73], [0.87, 7.51, 4.72], [10.36, 7.07, 2.8], [4.79, 7.4, 7.26], [7.44, 8.08, 3.12], [2.18, 10.85, 9.37], [10.84, 6.99, 7.18], [3.78, 6.61, 4.46], [0.89, 3.4, 0.5], [8.9, 0.69, 9.77], [4.18, 9.88, 7.69], [6.31, 0.99, 7.92], [4.86, 9.82, 2.77], [10.09, 5.15, 0.56], [5.56, 3.32, 1.65], [6.25, 5.22, 8.97], [10.32, 0.55, 5.4], [7.91, 7.19, 7.83], [8.76, 0.98, 3.12], [0.36, 0.87, 11.04], [10.41, 3.01, 9.72], [3.1, 0.94, 3.92], [6.76, 3.61, 4.46], [9.41, 2.6, 7.24], [5.94, 5.68, 3.15]], "Ni": [[9.41, 3.11, 4.59], [1.98, 5.06, 5.25], [8.99, 7.73, 5.32], [9.01, 5.13, 6.28], [9.75, 2.23, 0.88], [8.16, 10.24, 5.43], [0.91, 10.35, 4.47], [7.61, 1.48, 5.57], [9.61, 10.99, 0.82], [4.76, 3.87, 10.71], [3.63, 7.69, 0.13], [8.48, 5.71, 3.98], [7.68, 3.94, 10.97], [2.33, 0.09, 1.15], [2.52, 4.58, 7.85], [2.59, 2.88, 6.2], [6.27, 8.45, 0.78], [4.62, 0.79, 1.46]], "P": [[2.45, 10.16, 2.97], [4.78, 7.49, 2.12], [2.07, 9.28, 0.01], [0.46, 2.1, 6.52], [7.58, 1.85, 1.07], [3.87, 0.9, 8.29], [10.59, 3.51, 2.56], [7.09, 10.45, 3.58], [8.58, 0.29, 7.2], [7.71, 2.81, 9.14], [8.09, 6.17, 1.74], [10.52, 9.26, 5.5], [2.67, 4.05, 10.24], [6.22, 10.6, 9.79]]}}, "density": {"method": "The volume that VASP's r²SCAN gave after the learned potential's quench.", "known_error": "Against 31 measured amorphous metals it was 3% high on average, and its root-mean-square error in a change was 9%.", "g_per_cm3": 9.25}, "resistivity": {"method": "Calculated by the Kubo–Greenwood formula, in r²SCAN without spin, by our plane-wave PAW DFT code, at 500 eV on a shifted 3×3×3 mesh. The formula's delta function is broadened to a half-width of 0.1 eV at 1/e of its height. The conductivity is averaged over the axes. The structure is VASP's relaxed one, with no thermal motion, so the temperature enters only by the Fermi function. Spin–orbit coupling, localisation beyond the cell, and a real sample's impurities, voids and surfaces are left out.", "known_error": "It narrowly missed our bar on 93 measured amorphous metals with under 40% of Mn, Fe and Co. It was about 10% low on average, and the root-mean-square error of the logarithm was 26% (32% among films), against 53% for one constant. By a split made afterwards, the 71 that are based on transition metals give 21% against 28%, with 83% of clearly different pairs in the right order, where our bar is 85%. All ten that measure over 300 µΩ cm came out at 0.4 to 0.7 of that. Only one of the 93 held nitrogen, and none was a boride or phosphide of an early transition metal.", "at_300_k_microohm_cm": 130.0, "at_other_broadenings_microohm_cm": {"0.05 eV": 135.0, "0.2 eV": 126.0, "0.4 eV": 125.0}, "notes_on_the_results": {"cautions": ["Among the checked alloys that were calculated at 100 to 200 µΩ cm, one constant did as well as this method (22%), so a small difference from another such alloy may not be real."]}}, "density_of_states": {"method": "Our sums over the same levels, in r²SCAN without spin, by our plane-wave PAW DFT code, each broadened by exp(−x²/s²) with s = 0.15 eV, and counting both spins.", "known_error": "It wasn't checked against measurements. A measured Sommerfeld coefficient is larger than the bare one, by the electrons' coupling to vibrations and spins.", "at_the_fermi_level_per_ev_and_atom": 0.75}, "run_times": ["r²SCAN ground state and Kubo–Greenwood sums in our DFT code (100 atoms): 259 s on 16 vCPUs (AMD EPYC)."]}